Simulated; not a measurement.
{"step": "Al(Me-amd)(CH3)2* → Al(Me-amd)(CH3)* + CH3*", "abbreviations": {"Me-amd": "N,N'-dimethylacetamidinate, C4H9N2"}, "face": "Al₃Sc(111)", "about": "Part of a network of reactions for the thermal atomic layer deposition of Al3Sc on itself. The slab was cut from the crystal at rev-vdW-DF2's lattice (a = 4.094 Å), and is 7.3 Å thick, with its lowest 50% of atoms held and Al and Sc outermost. In rev-vdW-DF2 it had the lowest surface energy of 9 endings of 5 low-index faces that aren't polar, each in its smallest cell, at chemical potentials midway between those of the film's equilibria with its two neighbouring solids. In rev-vdW-DF2's tests of this slab with Cl, CO and an adatom, a finer k-mesh than the energies' moved an energy of adsorption by up to 0.03 eV (2.3%), a wider cell (where the site was the same) by 0.04 eV (2.8%), and more held layers by 0.11 eV (7.6%), where the percentages are of those energies' mean size.", "method": "Plane-wave PAW DFT in our DFT code. rev-vdW-DF2 made the structures and vibrations, from starts that learned potentials proposed, and r²SCAN+rVV10, optB88-vdW and RPBE are single points on those structures. optB88-vdW is close kin to rev-vdW-DF2, so their agreement shows little, and RPBE has no dispersion, so it binds large fragments too weakly. A star marks what is adsorbed. Each fragment is alone in its cell on a clean face, where a film that grows is crowded and rough. Energies are electronic, with no zero-point energy unless they say so. The slab is Al48Sc16, with its lowest 32 atoms held, in a cell of 1.16 nm² by 25 Å, with a dipole correction. Its k-mesh is 2×2 shifted for structures and 3×3 shifted for energies, which are extrapolated from a Gaussian smearing of 0.2 eV. Each energy had a search for lower electronic states. rev-vdW-DF2's also tested for a magnet, and the other methods have spin only where it found one. Wavenumbers are with the slab held still, so by the reduced mass the stretch of a bond to one of its atoms is too low, by up to about half where that atom is much the lighter. Reactants and products are each at their lowest found, and apart, from runs that aren't among those timed here. Free molecules and solids were relaxed in rev-vdW-DF2 too, in cells and meshes of their own, and each method has one cutoff for them and the slab. Atoms count as bonded within 1.22 times the sum of their covalent radii plus 0.1 Å, and hollows of different stacking aren't told apart.", "search": "The learned potential PET-MAD began 18 scans and 40 guesses with the bonds half made, and refined the lowest, which it also tried at 24 other places. Another learned potential climbed from 32 copies of the lowest tops. DFT tried 4 of the lowest paths, and a lower one may exist. Moves between sites and conformers are taken to be faster than the step. One calculator jumped between all these structures, which is the likely cause of any warning on its trajectory's energy.", "known_errors": ["Against 15 barriers of small molecules on Ru, Rh, Ir and NiAl, derived from measurements (three are those of functionals that match molecular beams, one of them RPBE), the mean absolute error was 0.41 eV (46% of the mean size) in rev-vdW-DF2, 0.50 (55%) in r²SCAN+rVV10, 0.35 (39%) in optB88-vdW and 0.16 (18%) in RPBE. On average rev-vdW-DF2 put the 7 from the gas 0.56 eV (77%) too low, the 5 splittings on the surface 0.29 eV (31%) too low and the 3 recombinations 0.28 eV (22%) too high. In rev-vdW-DF2, 29 differences between them of over 0.2 eV (0.87 on average) were 58% off, and 86% had the right sign. So rev-vdW-DF2 missed our pass mark (0.2 eV and 25%, with differences under 50% off and 85% right in sign). RPBE met it. Trends between faces are barely tested. No measured case had a halogen, a precursor or a large ligand, or was on Mo or a silicide.", "In all 26 whole reactions that were checked against tabulated enthalpies (of metal halides, carbonyls and RuO₄), all four methods put the way from the gaseous precursor to the film too far uphill, by a mean 1.6 to 1.9 eV a molecule (47% to 57% of the mean size). Their spread doesn't show this error, and how it's shared among the steps is unknown.", "A random 162 steps were searched again on PET-MAD alone, about three times as hard and from another seed. In rev-vdW-DF2 its top was over 0.1 eV lower (about 14% of a typical barrier) in 24, and that much higher in 11. Only 10 of the lower ones were converged saddles that lead to the products, and those were at most 0.5 eV lower.", "As a test of the program alone, VASP made r²SCAN+rVV10 single points on the same structures for 1099 steps of smaller fragments without spin. Its barriers differed from our DFT code's by a mean 0.004 eV (0.6% of their mean size), and by at most 0.03."], "outcome": "The top is a saddle that was converged on DFT's forces, with a negative curvature along its mode. DFT relaxations from its two sides gave the structures before and after it. Those could stop at 0.05 eV/Å, so either may be a shelf and no true minimum.", "top_above_the_reactants_eV": {"rev-vdW-DF2": 0.56, "r²SCAN+rVV10": 0.57, "optB88-vdW": 0.59, "RPBE": 0.52, "range": "0.07 eV, 12% of their mean size (0.03 eV without RPBE)"}, "top_above_the_free_molecule_eV": {"rev-vdW-DF2": -0.76, "r²SCAN+rVV10": -0.81, "optB88-vdW": -0.81, "RPBE": 0.85, "range": "1.66 eV, 206% of their mean size (0.05 eV without RPBE)", "signs": "differ, but only by RPBE's"}, "reaction_energy_eV": {"rev-vdW-DF2": -0.21, "r²SCAN+rVV10": -0.26, "optB88-vdW": -0.15, "RPBE": -0.35, "range": "0.20 eV, 82% of their mean size (0.11 eV without RPBE)", "signs": "agree"}, "rates": {"about": "By transition-state theory, at kT/h over the highest in free energy of the top and the two sides, with no tunnelling, diffusion or count of equivalent paths. Where two fragments meet, a constant is per site, and is to be multiplied by both coverages. The adsorbate's atoms vibrate harmonically on a rigid slab, with imaginary modes and those under 50 cm⁻¹ raised to that, which understates the entropy of what is loosely bound.", "°C": [200, 300, 400], "forward": {"rev-vdW-DF2_zero_point_change_to_the_top_eV": -0.07, "rev-vdW-DF2_prefactor_over_the_top_at_300_°C_per_s": "3.1e+13", "log10_rate_constant_per_s": {"rev-vdW-DF2": [8.2, 9.2, 9.9], "r²SCAN+rVV10": [8.1, 9.1, 9.8], "optB88-vdW": [7.8, 8.9, 9.6], "RPBE": [8.7, 9.6, 10.2], "range": [0.9, 0.7, 0.6], "range_without_RPBE": [0.4, 0.3, 0.3]}}, "backward": {"rev-vdW-DF2_zero_point_change_to_the_top_eV": -0.02, "rev-vdW-DF2_prefactor_over_the_top_at_300_°C_per_s": "1.3e+12", "log10_rate_constant_per_s": {"rev-vdW-DF2": [4.2, 5.6, 6.6], "r²SCAN+rVV10": [3.6, 5.1, 6.2], "optB88-vdW": [4.4, 5.8, 6.7], "RPBE": [3.1, 4.7, 5.8], "range": [1.3, 1.1, 0.9], "range_without_RPBE": [0.8, 0.7, 0.5]}}, "from_the_gas": {"about": "Of an ideal gas that is trapped at every collision, and then either leaves or takes this step, on 15 sites a nm².", "collisions_per_site_and_s_at_10_Pa": [6800.0, 6200.0, 5700.0], "log10_chance_per_collision": {"rev-vdW-DF2": [0.0, -0.5, -1.3], "r²SCAN+rVV10": [0.0, -0.3, -1.0], "optB88-vdW": [0.0, -0.3, -1.0], "RPBE": [-16.2, -14.5, -13.3], "range": [16.2, 14.2, 12.3], "range_without_RPBE": [0.0, 0.2, 0.3]}}}, "in_rev-vdW-DF2": {"apart": {"Al(Me-amd)(CH3)2*": "Al to 2 Al and 1 Sc; N to 1 Sc; N to 1 Al", "Al(Me-amd)(CH3)*": "Al to 2 Al and 1 Sc; N to 1 Sc", "CH3*": "C to 1 Al and 1 Sc; H to 1 Sc"}, "along_the_path": {"before": {"eV_against_the_top_on_the_structures_mesh": -0.4, "parting_Al1–C6_Å": 2.03, "bonded": "Al to 1 Al and 1 Sc; C to 1 Sc; H to 1 Sc; N to 1 Sc"}, "top": {"eV_against_the_top_on_the_structures_mesh": 0.0, "parting_Al1–C6_Å": 2.17, "bonded": "Al to 2 Al and 1 Sc; N to 1 Sc"}, "after": {"eV_against_the_top_on_the_structures_mesh": -0.37, "parting_Al1–C6_Å": 3.01, "bonded": "Al to 2 Al and 1 Sc; C to 1 Al and 1 Sc; H to 1 Sc; N to 1 Sc"}}, "at_the_top": {"bonds_to_the_slab_Å": {"Al1–Al(s)": [2.7, 3.09], "Al1–Sc(s)": [3.1], "N20–Sc(s)": [2.38]}, "own_bonds_Å": {"Al1–C2": 1.98, "Al1–C6": 2.17, "Al1–N14": 1.98, "C10–N14": 1.45, "Al1–C15": 2.47, "N14–C15": 1.31, "C15–C16": 1.5, "Al1–N20": 2.11, "C15–N20": 1.37, "N20–C21": 1.47}, "bader_charge_e": -0.39, "bader_charges_e": {"Al1": 2.04, "C2": -0.68, "C6": -0.73, "C10": 0.34, "N14": -1.34, "C15": 0.97, "C16": 0.0, "N20": -1.32, "C21": 0.31}, "work_function_eV": {"clean": 4.43, "with_it": 3.57}, "d_band_centre_of_the_bonded_atoms_when_clean_eV": 1.95, "largest_move_of_a_slab_atom_Å": 0.24, "wavenumbers_cm-1": "91i 53 57 71 78 90 94 107 111 117 154 159 190 201 220 230 242 256 285 308 330 338 385 486 522 562 584 605 620 641 682 794 939 998 1026 1082 1089 1108 1115 1136 1169 1171 1327 1346 1356 1391 1397 1401 1405 1411 1424 1426 1432 1439 1440 1442 1551 2779 2865 2876 2899 2916 2931 2937 2954 2980 2982 2984 2997 3002 3025 3041", "structure_Å": "Al1 0.00 0.00 2.41; C2 0.03 1.50 3.70; H3 0.12 1.12 4.73; H4 0.89 2.18 3.52; H5 -0.88 2.12 3.65; C6 -2.15 -0.29 2.24; H7 -2.70 0.66 2.23; H8 -2.05 -0.56 3.32; H9 -2.78 -1.13 1.87; C10 -0.32 -2.99 3.65; H11 -1.40 -2.85 3.57; H12 -0.05 -3.88 3.05; H13 -0.07 -3.19 4.70; N14 0.36 -1.80 3.16; C15 1.66 -1.70 3.07; C16 2.63 -2.68 3.65; H17 3.64 -2.53 3.25; H18 2.31 -3.71 3.44; H19 2.67 -2.57 4.75; N20 2.03 -0.56 2.41; C21 3.18 0.16 2.99; H22 3.09 0.23 4.09; H23 4.14 -0.32 2.74; H24 3.21 1.17 2.58; Sc(s) 1.90 -0.62 0.04; Al(s) -0.98 -0.64 -0.02; Al(s) 0.44 1.91 0.02"}}, "notes": ["In RPBE the reactant lies above the free molecule at this structure, so that method's rates here mean little.", "No barrier was sought between the gas and its adsorbed state."], "run_times": ["a search for a fragment's poses with the learned potential PET-MAD (88 atoms): 810 s on 16 vCPUs (AMD EPYC).", "a search for a step's saddles with the learned potential PET-MAD (88 atoms): 870 s on 16 vCPUs (AMD EPYC).", "rev-vdW-DF2 search for a saddle and its ends in our DFT code, with the learned potential PET-MAD choosing the steps, 2 runs (88 atoms): 506 to 749 s each on 16 vCPUs (AMD EPYC).", "rev-vdW-DF2 relaxation of a slab in our DFT code (64 atoms): 17 s on 16 vCPUs (AMD EPYC).", "rev-vdW-DF2 single point on a slab in our DFT code, with a search for lower electronic states, 3 runs (64 to 88 atoms): 14 to 237 s each on 16 vCPUs (AMD EPYC, Intel Xeon).", "r²SCAN+rVV10 single point on a slab in our DFT code, with a search for lower electronic states, 2 runs (64 to 88 atoms): 59 to 117 s each on 16 vCPUs (AMD EPYC).", "optB88-vdW single point on a slab in our DFT code, with a search for lower electronic states, 2 runs (64 to 88 atoms): 23 to 42 s each on 16 vCPUs (AMD EPYC).", "RPBE single point on a slab in our DFT code, with a search for lower electronic states, 2 runs (64 to 88 atoms): 12 to 37 s each on 16 vCPUs (AMD EPYC).", "searches for saddles and their ends with a learned potential, and not DFT (88 atoms): 30 s on one shared H100.", "rev-vdW-DF2 force constants of an adsorbate by finite differences in our DFT code, 4 runs (88 atoms): 393 to 680 s each on 16 vCPUs (AMD EPYC)."]}